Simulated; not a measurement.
{"formula": "LiZrPdGa", "space_group": "F-43m", "property": "effective masses", "method": {"name": "r²SCAN without spin–orbit coupling or phonons, as the bare bands' conductivity masses, averaged over each edge's carriers at 300 K", "program": "The DFT code and BoltzTraP2 26.3.1", "known_error": "In our tests against HSE06 with spin–orbit coupling, r²SCAN's mean masses were 8% off for the electrons of 12 semiconductors and 13% off for the holes of nine, which were mostly too light."}, "notes": ["The distance to the next band is the least at one k-point, among the states within 0.1 eV of the edge.", "Coordinates of k are in the reciprocal axes of the conventional cell.", "The remaining notes are on the crystal's structure and ground state.", "In an intermetallic compound, boride, carbide or silicide of a transition metal, the gap in r²SCAN can be too wide as well as too narrow."], "values": {"electron_mass_mₑ": 1.1, "electron_density_of_states_mass_mₑ": 3.1, "effective_density_of_conduction_states_at_300_K_per_cm3": 1.4e+20, "conduction_bottom_at": "X", "distance_to_the_next_conduction_band_eV": 0.95, "hole_mass_mₑ": 0.72, "hole_density_of_states_mass_mₑ": 3.9, "effective_density_of_valence_states_at_300_K_per_cm3": 1.9e+20, "valence_top_at": "near k = (0.32, 0.32, 0)", "distance_to_the_next_valence_band_eV": 0.32}, "structure": {"cell": {"a": 6.301}, "sites": [["Li", "4a", 0, 0, 0], ["Zr", "4c", 0.25, 0.25, 0.25], ["Pd", "4b", 0.5, 0.5, 0.5], ["Ga", "4d", 0.75, 0.75, 0.75]], "relaxed_in": "r²SCAN", "starting_structure": "a calculated one from the Alexandria database"}, "ground_state": {"method": "r²SCAN", "program": "dft", "energy_above_hull_meV_per_atom": 0, "magnetic_order": "none"}, "run_times": {"this_property": ["r²SCAN single point with band energies, 7 runs (4 atoms, 5×5×5 k-mesh): from 6 s (bands at 242 k-points) to 24 s (bands at 320 k-points) on 4 vCPUs, summing to 82 s.", "BoltzTraP2, band interpolation and Boltzmann transport (4 atoms, 4 bands, 522 irreducible k-points): 34 s on 4 vCPUs (AMD EPYC).", "Together these used 7.7 vCPU-minutes."]}}